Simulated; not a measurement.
{"formula": "SbSe", "space_group": "Imm2", "property": "band gap", "method": {"name": "HSE06, without phonons or spin–orbit coupling, but for the values that name the coupling", "program": "dft", "known_error": "In our tests HSE06 closed several narrow gaps, of up to 0.3 eV, and an optical one of 0.75 eV. A zero can also be false where the real crystal has a lower symmetry."}, "notes": ["The calculation keeps the crystal's symmetry, so it could miss a gap that needs orbitals or charges to order, or atoms to pair.", "The change that spin–orbit coupling makes to the gap is from HSE06 made self-consistent with it.", "A gap that the coupling opens usually lies between inverted bands."], "caution": "The crystal's structure or ground state is in some doubt; see the notes after the results.", "values": {"band_gap_eV": 0.0, "band_gap_with_spin_orbit_eV": 0.05}, "structure": {"cell": {"a": 3.934, "b": 14.348, "c": 4.164}, "sites": [["Sb", "4d", 0, 0.103, 0], ["Se", "4d", 0, 0.3623, 0.0863]], "relaxed_in": "r²SCAN+rVV10", "starting_structure": "a calculated one from the Alexandria database"}, "ground_state": {"method": "r²SCAN+rVV10", "program": "dft", "energy_above_hull_meV_per_atom": 93, "band_gap_eV": 0.0, "band_gap_with_spin_orbit_eV": 0.0, "magnetic_order": "none"}, "notes_on_the_results": {"notes": ["The bands touch, cross or nearly do, so any gap is under 0.05 eV.", "The band edges aren't followed once the gap has closed, so how far the bands overlap or have crossed is unknown.", "The remaining notes are on the crystal's structure and ground state.", "Another structure of this formula, one built by analogy with a form of BiSe, in space group P-3m1, whose strongest bonds, judged by their lengths, form layers, lies 71 meV per atom below the crystal.", "The ground state's bands, in r²SCAN+rVV10, touch or overlap only slightly, and that functional can close a real gap."]}, "run_times": {"this_property": ["HSE06 single point with band energies (4 atoms, 147 k-points, bands at 8 k-points): 20 s on 16 vCPUs (AMD EPYC).", "HSE06+SOC single point with band energies, 15 runs (4 atoms, 147 k-points): from 2.1 min (bands at 10 k-points) to 3.0 min (bands at 15 k-points) on 16 vCPUs (AMD EPYC), summing to 39 min.", "Together these used 10 vCPU-hours."]}}